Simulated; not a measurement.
{"formula": "Ca6Pd2In", "space_group": "Immm", "property": "electric field gradients and quadrupole couplings", "method": {"name": "r²SCAN", "program": "our DFT code", "known_error": "These runs use our DFT code's usual PAW data, as the ground state did."}, "notes": ["The gradients are for atoms at rest. Vzz is the tensor's principal value of largest size. A coupling is the size of eQVzz/h, for the isotope's tabulated quadrupole moment Q (Stone, IAEA, INDC(NDS)-0833, 2021). A site's number counts its element's sites in the structure's order.", "Spin–orbit coupling is left out, which can move the gradients at and beside In. In our tests it moved some heavy elements' by next to nothing, and Bi's in Bi₂Se₃ by over half.", "The gradients are those of the magnetic state, whose order, uneven filling of the orbitals or slight distortion can give a site a gradient or an asymmetry that the structure's symmetry forbids. Where it makes a site's atoms differ, the largest is given. An NQR line leaves out the hyperfine field of that order, which would split it."], "caution": "Some of these results are doubtful; see the notes after them.", "structure": {"cell": {"a": 9.689, "b": 9.891, "c": 11.058}, "sites": [["Ca", "8l", 0, 0.3066, 0.2423], ["Ca", "8m", 0.1843, 0, 0.1619], ["Ca", "8n", 0.2916, 0.3214, 0], ["Pd", "4g", 0, 0.1835, 0], ["Pd", "4i", 0, 0, 0.3715], ["In", "2b", 0, 0.5, 0.5], ["In", "2d", 0.5, 0, 0.5]], "relaxed_in": "r²SCAN", "starting_structure": "a calculated one from the Alexandria database"}, "values": {"sites": {"Ca1": {"Vzz_1e21_V_per_m2": 2.15, "asymmetry": 0.76, "isotope": "43Ca", "quadrupole_coupling_size_MHz": 2.12, "highest_NQR_line_MHz": 0.427}, "Ca2": {"Vzz_1e21_V_per_m2": -1.47, "asymmetry": 0.43, "isotope": "43Ca", "quadrupole_coupling_size_MHz": 1.45, "highest_NQR_line_MHz": 0.304}, "Ca3": {"Vzz_1e21_V_per_m2": -2.18, "asymmetry": 0.13, "isotope": "43Ca", "quadrupole_coupling_size_MHz": 2.16, "highest_NQR_line_MHz": 0.461}, "Pd1": {"Vzz_1e21_V_per_m2": -6.24, "asymmetry": 0.63, "isotope": "105Pd", "quadrupole_coupling_size_MHz": 99.6, "highest_NQR_line_MHz": 28.0}, "Pd2": {"Vzz_1e21_V_per_m2": -3.61, "asymmetry": 0.67, "isotope": "105Pd", "quadrupole_coupling_size_MHz": 57.6, "highest_NQR_line_MHz": 16.1}, "In1": {"Vzz_1e21_V_per_m2": -7.15, "asymmetry": 0.54, "Vzz_axis": "along c", "isotope": "115In", "quadrupole_coupling_size_MHz": 133, "highest_NQR_line_MHz": 21.7}, "In2": {"Vzz_1e21_V_per_m2": 5.55, "asymmetry": 0.84, "Vzz_axis": "along b (towards a neighbouring Pd)", "isotope": "115In", "quadrupole_coupling_size_MHz": 104, "highest_NQR_line_MHz": 16.2}}}, "ground_state": {"method": "r²SCAN", "program": "our DFT code", "energy_above_hull_meV_per_atom": 33, "magnetic_order": "ferromagnetic"}, "notes_on_the_results": {"notes": ["At In2, a coarser mesh of k-points changes the gradient by 9%.", "The gradient at Pd1 and Pd2 is what is left of large parts that cancel. In our repeats of gradients over 0.3 × 10²¹ V/m² that passed our other checks, our DFT code's and VASP's sizes differed by over a quarter at 3 of 36 sites of Pd.", "At Ca1, Ca2, Ca3, Pd1 and Pd2, a coarser mesh of k-points may change the gradient by up to a quarter, or by 0.04 × 10²¹ V/m² where it is small.", "Where the asymmetry is near 1, Vzz's sign and axis say little.", "The remaining notes are on the crystal's structure and ground state.", "DFT often gives a metal weak moments that the real one lacks, so this one's may not be real."]}, "run_times": {"this_property": ["Our DFT code, r²SCAN single point with electric field gradients (18 atoms, 7×7×7 k-mesh, spin-polarised): 7.2 min on 16 vCPUs (Intel Xeon).", "Our DFT code, r²SCAN single point with electric field gradients on a coarser k-mesh as a check (18 atoms, 192 k-points, spin-polarised): 2.8 min on 16 vCPUs (Intel Xeon).", "Together these used 2.7 vCPU-hours."]}}